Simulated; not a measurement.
{"formula": "Ac3NpO7", "space_group": "Cmcm", "property": "electric field gradients and quadrupole couplings", "method": {"name": "r²SCAN+U (U = 1 eV on Np)", "program": "dft", "known_error": "In our tests on 74 crystals, none a known magnet or with a U, 83 quadrupole couplings lay typically 10% from the measured ones, but small ones can be far off, and in four salts with nearly degenerate d orbitals Fe's Mössbauer splittings were mostly 1.6 to 3 times too large."}, "notes": ["The gradients are for atoms at rest. Vzz is the tensor's principal value of largest size. A coupling is the size of eQVzz/h, for the isotope's tabulated quadrupole moment Q (Stone, IAEA, INDC(NDS)-0833, 2021). A site's number counts its element's sites in the structure's order.", "Spin–orbit coupling is left out, which can move the gradients at and beside Np. In our tests it moved some heavy elements' by next to nothing, and Bi's in Bi₂Se₃ by over half.", "We haven't compared a gradient at Ac1 and Ac2 with measurement, so the known error doesn't cover it.", "The gradients are those of the magnetic state, whose order, uneven filling of the orbitals or slight distortion can give a site a gradient or an asymmetry that the structure's symmetry forbids. Where it makes a site's atoms differ, the largest is given. An NQR line leaves out the hyperfine field of that order, which would split it.", "The remaining notes are on the crystal's structure and ground state.", "The ground state's moments on neptunium are the spins alone, without the orbital moments that spin–orbit coupling brings. The real moments on neptunium, and their order, may be quite different, or they may vanish.", "With spin–orbit coupling a gap in r²SCAN+U is usually too narrow, so it needn't be nearer the real one than the gap without.", "r²SCAN+U can choose the wrong magnetic order, or give one to a crystal that really has none."], "caution": "Some of these results are doubtful; see the notes after them.", "structure": {"cell": {"a": 8.075, "b": 11.538, "c": 8.289}, "sites": [["Ac", "4a", 0, 0, 0], ["Ac", "8g", 0.2344, 0.2651, 0.25], ["Np", "4b", 0, 0.5, 0], ["O", "4c", 0, 0.1325, 0.25], ["O", "4c", 0, 0.4254, 0.25], ["O", "4c", 0, 0.8712, 0.25], ["O", "16h", 0.1965, 0.3796, 0.5268]], "relaxed_in": "r²SCAN+U (U = 1 eV on Np)", "starting_structure": "a calculated one from the Alexandria database"}, "values": {"sites": {"Ac1": {"Vzz_1e21_V_per_m2": -39.5, "asymmetry": 0.6}, "Ac2": {"Vzz_1e21_V_per_m2": -29.4, "asymmetry": 0.56}, "Np": {"Vzz_1e21_V_per_m2": null}, "O1": {"Vzz_1e21_V_per_m2": 2.25, "asymmetry": 0.75, "Vzz_axis": "along c", "isotope": "17O", "quadrupole_coupling_size_MHz": 1.39, "highest_NQR_line_MHz": 0.384}, "O2": {"Vzz_1e21_V_per_m2": 0.53, "asymmetry": 0.56, "Vzz_axis": "along b", "isotope": "17O", "quadrupole_coupling_size_MHz": 0.331, "highest_NQR_line_MHz": 0.094}, "O3": {"Vzz_1e21_V_per_m2": -1.32, "asymmetry": 0.81, "Vzz_axis": "along a", "isotope": "17O", "quadrupole_coupling_size_MHz": 0.817, "highest_NQR_line_MHz": 0.223}, "O4": {"Vzz_1e21_V_per_m2": 1.38, "asymmetry": 0.15, "Vzz_axis": "at 27° to its shortest bond (to Np)", "isotope": "17O", "quadrupole_coupling_size_MHz": 0.857, "highest_NQR_line_MHz": 0.256}}}, "ground_state": {"method": "r²SCAN+U", "program": "dft", "energy_above_hull_meV_per_atom": 0, "magnetic_order": "ferromagnetic", "kind_of_order_is_decided_in_this_method": false}, "notes_on_the_results": {"notes": ["In 10²¹ V/m², Vzz comes out as +54.1 (asymmetry 0.27) at Np. That isn't given as a value, since the f shell may be partly filled, and this calculation can't be relied on for which of its orbitals are filled.", "By Löwdin's projections, O1's p orbital along the axis of Vzz holds 1.59 electrons, and the two across it 1.63 each on average; O3's p orbital along the axis of Vzz holds 1.63 electrons, and the two across it 1.62 each on average; O4's p orbital along the axis of Vzz holds 1.56 electrons, and the two across it 1.62 each on average. These counts move charge from anions to cations, so they compare only between sites with like neighbours, and to about 0.03 electron. In our tests an imbalance of under 0.2 electron followed the gradient poorly.", "Where the asymmetry is near 1, Vzz's sign and axis say little.", "The remaining notes are on the crystal's structure and ground state.", "The magnetic order is undecided, since the lowest states are too close to rank with confidence.", "The gap depends on the order: in r²SCAN+U and on the same k-points, another state, with opposed spins and no net moment, has a gap that is 0.14 eV wider.", "The electrons with a U may settle in several states, and this is the lowest that a search found in this cell."]}, "run_times": {"this_property": ["r²SCAN+U single point with electric field gradients (22 atoms, 128 k-points, spin-polarised): 79 s on 16 vCPUs (Intel Xeon).", "r²SCAN+U single point (22 atoms, 128 k-points, spin-polarised): 1.9 min on 16 vCPUs (Intel Xeon).", "Together these used 51 vCPU-minutes."]}}